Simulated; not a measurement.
{"pair": "Tc–Re", "atomic_numbers": [43, 75], "series": ["Short-range repulsion between Tc and another atom", "Short-range repulsion between Re and another atom"], "about": "The energy of two neutral atoms as they're pushed together, over that of the separate atoms in the same method. It sets how an ion scatters and slows in plasma etching, sputtering and implantation. Each value is that of the lowest electronic state found with the nuclei at rest. A real collision can be too fast to stay in that state, and can eject electrons, and in a solid the neighbours change the last few eV.", "method": "All-electron calculations in PySCF, spin-unrestricted, with scalar relativity (spin-free X2C), Gaussian nuclei, density fitting and no spin–orbit coupling. The basis is Dyall's uncontracted all-electron triple-zeta one, to which we added even-tempered diffuse functions, and d and f functions in its gaps. It has no counterpoise correction. Of the functionals, r²SCAN is the main one, and only ωB97M-V has a term for dispersion.", "search": "At each distance r²SCAN searched the spins and the numbers of filled σ, π, δ and φ orbitals, in the like double-zeta basis, with real orbitals and the symmetry C2v. It moved one electron at a time, tried the neighbouring distances' configurations and orbitals, and tried opposite spins on the two atoms. The other methods ranked up to twelve of its configurations within 2 eV of its lowest, in that basis. Its own lowest few and each of theirs were then run in the triple-zeta basis, where each method gives its lowest. They all start from r²SCAN's orbitals, so they can miss a state that it puts higher or lacks, as where Hartree–Fock would part the two spins further, or slide into another of the same symmetry. No solution's stability was tested, so one may be a saddle point, and too high. For each free atom, up to eight within 2 eV were run in every method. A d-block atom was also run from every high-spin filling of its s and d orbitals, and of their hybrids. Under about 100 eV, Hartree–Fock then made a like search of its own for the pair, and gives the lower of its two results. MP2 and CCSD(T) weren't run on that search's states. Since r²SCAN doesn't keep Tc's d⁵s², every method, with MP2 and CCSD(T), was also run under about 15 eV from the free atoms' Hartree–Fock orbitals, with Tc in that state and any spins opposed, and gives its lowest result.", "correlated_methods": "CCSD(T) is unrestricted MP2 in the triple-zeta basis, plus the difference between CCSD(T) and MP2 in the double-zeta one, without its highest empty orbitals. For the pair it's the lowest over the configurations that are lowest in r²SCAN, ωB97M-V or MP2. A run with an amplitude over 0.6 has broken down, and isn't counted, for the pair or for an atom. CCSD(T) also needs the same Hartree–Fock determinant in both bases. So under 100 eV it isn't given where a jump in the difference between their MP2 correlation energies suggests otherwise, as at about 0.2% of points. MP2 and CCSD(T) correlate the outer 14 of the 118 electrons, and are given only at distances where a gap still lies between those and the rest. In MP2 tests of four heavy pairs that freeze shallow shells, that raised the repulsion by up to 4% at 20 to 110 eV, and by up to 16% at a few eV.", "formulas": "ZBL, Kr–C and Molière aren't calculations of this pair. They're the general screened Coulomb formulas that simulators of sputtering and implantation use, with the last two on Firsov's screening length, as in SDTrimSP's manual (Mutzke et al., report IPP 2019-02).", "numerical_checks": "A sample of 89 pairs was searched again, about twice as widely. Atoms with open d shells are the hardest to search, and there is one such atom in 39 of those pairs, and two in 14. Of the sample's 1845 distances, the second search was over 0.05 eV lower at 5 (at worst by 0.08 eV, for Mg–La at 2.2 Å, or 4% of its energy of 2.11 eV), and the first at 4 (at worst by 0.12 eV, for Br–Zr at 2 Å, or 7.1% of its energy of -1.67 eV). At 24 test geometries of 12 pairs, a much finer grid, exact integrals on the same density, and dropping fewer nearly dependent functions each moved r²SCAN's repulsion by at most 0.004 eV, and at most 0.7%.", "lab_check": "This sort of pair hasn't been checked against measurements, which we have only for pairs of noble gases. Pairs of noble gases missed our check against 26 curves of 14 pairs, which were fitted to the scattering of fast beams between 1954 and 1974, and mostly come from one review (Leonas, Sov. Phys. Usp. 15, 266 (1973)). At the middles of those curves, from 0.4 to 78 eV, r²SCAN's closest approach is off by a mean 5.4% (the mark was 5%, the signed mean is +3.7% and the worst 13%), CCSD(T)'s by 5.4% and the ZBL formula's by 9.7%. In its changes between pairs, of a mean 0.61 Å, r²SCAN is off by 21% (the mark was a third), with the right sign in 219 of the 222 over 0.1 Å.", "doubts": ["All the methods lack spin–orbit coupling, which is strong in Re. In rough tests of six pairs with W, Pt, Pb or Bi (smeared r²SCAN without spin, in the double-zeta basis), it raised the repulsion by 8 to 48% at 2 to 5 eV, and moved it by up to 5% near 35 eV, and by at most 0.6% over 200 eV. So the last few eV are probably too low, and the free atom's spin needn't be the real one's.", "Some of these results are doubtful; see the notes after them."], "free_atoms_in_r²SCAN": {"Tc": {"spin": 5, "highest_filled_level_eV": -3.62}, "Re": {"spin": 5, "highest_filled_level_eV": -4.91}}, "energies_eV": [{"distance_Å": 0.35, "r²SCAN": 10736.7, "LDA": 10712.2, "PBE0": 10731.3, "ωB97M-V": 10736.6, "Hartree–Fock": 10751.7, "MP2": 10745.5, "CCSD(T)": 10746.5, "ZBL": 11712.8, "Kr–C": 10469.6, "Molière": 12023.1}, {"distance_Å": 0.4, "r²SCAN": 7352.7, "LDA": 7332.3, "PBE0": 7347.9, "ωB97M-V": 7352.4, "Hartree–Fock": 7363.6, "MP2": 7358.4, "CCSD(T)": 7359.1, "ZBL": 8041.9, "Kr–C": 7114.5, "Molière": 8547.4}, {"distance_Å": 0.45, "r²SCAN": 5120.8, "LDA": 5104.4, "PBE0": 5116.8, "ωB97M-V": 5120.4, "Hartree–Fock": 5128.6, "ZBL": 5678.7, "Kr–C": 4966.9, "Molière": 6203.1}, {"distance_Å": 0.5, "r²SCAN": 3606.9, "LDA": 3593.9, "PBE0": 3603.9, "ωB97M-V": 3606.7, "Hartree–Fock": 3611.9, "ZBL": 4101.9, "Kr–C": 3545.8, "Molière": 4570.6}, {"distance_Å": 0.6, "r²SCAN": 1924.6, "LDA": 1915.1, "PBE0": 1923.0, "ωB97M-V": 1924.8, "Hartree–Fock": 1929.5, "ZBL": 2256.1, "Kr–C": 1905.4, "Molière": 2562.8}, {"distance_Å": 0.7, "r²SCAN": 1099.1, "LDA": 1091.7, "PBE0": 1098.1, "ωB97M-V": 1099.6, "Hartree–Fock": 1104.7, "ZBL": 1308.1, "Kr–C": 1079.7, "Molière": 1481.1}, {"distance_Å": 0.8, "r²SCAN": 640.8, "LDA": 634.8, "PBE0": 640.3, "ωB97M-V": 641.5, "Hartree–Fock": 647.1, "ZBL": 789.0, "Kr–C": 635.5, "Molière": 874.4}, {"distance_Å": 0.9, "r²SCAN": 375.6, "LDA": 370.7, "PBE0": 375.3, "ωB97M-V": 376.3, "Hartree–Fock": 381.8, "ZBL": 491.0, "Kr–C": 384.4, "Molière": 524.5}, {"distance_Å": 1.0, "r²SCAN": 222.0, "LDA": 218.0, "PBE0": 222.0, "ωB97M-V": 222.8, "Hartree–Fock": 228.2, "ZBL": 313.8, "Kr–C": 237.2, "Molière": 318.6}, {"distance_Å": 1.1, "r²SCAN": 132.0, "LDA": 128.4, "PBE0": 132.0, "ωB97M-V": 132.8, "Hartree–Fock": 138.4, "ZBL": 205.3, "Kr–C": 148.5, "Molière": 195.4}, {"distance_Å": 1.2, "r²SCAN": 77.77, "LDA": 74.31, "PBE0": 77.8, "ωB97M-V": 78.51, "Hartree–Fock": 84.79, "MP2": 78.76, "CCSD(T)": 80.31, "ZBL": 137.1, "Kr–C": 94.08, "Molière": 120.9}, {"distance_Å": 1.3, "r²SCAN": 44.3, "LDA": 40.94, "PBE0": 44.44, "ωB97M-V": 45.14, "Hartree–Fock": 51.91, "MP2": 44.39, "CCSD(T)": 46.26, "ZBL": 93.29, "Kr–C": 60.13, "Molière": 75.32}, {"distance_Å": 1.4, "r²SCAN": 23.86, "LDA": 20.55, "PBE0": 24.13, "ωB97M-V": 24.86, "Hartree–Fock": 32.11, "MP2": 23.04, "CCSD(T)": 25.53, "ZBL": 64.59, "Kr–C": 38.7, "Molière": 47.2}, {"distance_Å": 1.5, "r²SCAN": 11.56, "LDA": 8.269, "PBE0": 11.98, "ωB97M-V": 12.77, "Hartree–Fock": 20.24, "MP2": 9.726, "CCSD(T)": 13.0, "ZBL": 45.42, "Kr–C": 25.06, "Molière": 29.73}, {"distance_Å": 1.6, "r²SCAN": 4.338, "LDA": 1.058, "PBE0": 4.834, "ωB97M-V": 5.692, "Hartree–Fock": 13.48, "MP2": 1.135, "CCSD(T)": 5.776, "ZBL": 32.38, "Kr–C": 16.31, "Molière": 18.81}, {"distance_Å": 1.8, "r²SCAN": -1.795, "LDA": -5.067, "PBE0": -1.253, "ωB97M-V": -0.314, "Hartree–Fock": 6.851, "MP2": -5.081, "CCSD(T)": -0.66, "ZBL": 17.07, "Kr–C": 6.988, "Molière": 7.616}, {"distance_Å": 2.0, "r²SCAN": -2.986, "LDA": -6.045, "PBE0": -2.131, "ωB97M-V": -1.139, "Hartree–Fock": 4.063, "MP2": -8.159, "CCSD(T)": -1.78, "ZBL": 9.348, "Kr–C": 3.033, "Molière": 3.122}], "closest_approach": {"about": "The turning point of a head-on collision with that energy in the centre-of-mass frame, by interpolating each method's energies.", "values": [{"energy_eV": 1, "distance_Å": {"r²SCAN": 1.675, "LDA": 1.601, "PBE0": 1.686, "ωB97M-V": 1.715, "MP2": 1.603, "CCSD(T)": 1.711, "ZBL": 2.821, "Kr–C": 2.27, "Molière": 2.259}, "formulas'_errors_in_%_of_r²SCAN's_distance": {"ZBL": 68.4, "Kr–C": 35.5, "Molière": 34.8}, "of_the_methods_but_Hartree–Fock": {"spread_in_%_of_r²SCAN's_distance": 6.8, "against_ZBL": "all stop the atoms closer together"}}, {"energy_eV": 3, "distance_Å": {"r²SCAN": 1.627, "LDA": 1.566, "PBE0": 1.637, "ωB97M-V": 1.655, "MP2": 1.571, "CCSD(T)": 1.655, "ZBL": 2.405, "Kr–C": 2.003, "Molière": 2.009}, "formulas'_errors_in_%_of_r²SCAN's_distance": {"ZBL": 47.8, "Kr–C": 23.1, "Molière": 23.5}, "of_the_methods_but_Hartree–Fock": {"spread_in_%_of_r²SCAN's_distance": 5.5, "against_ZBL": "all stop the atoms closer together"}}, {"energy_eV": 10, "distance_Å": {"r²SCAN": 1.517, "LDA": 1.482, "PBE0": 1.523, "ωB97M-V": 1.533, "Hartree–Fock": 1.682, "MP2": 1.497, "CCSD(T)": 1.535, "ZBL": 1.977, "Kr–C": 1.715, "Molière": 1.739}, "formulas'_errors_in_%_of_r²SCAN's_distance": {"ZBL": 30.3, "Kr–C": 13.0, "Molière": 14.6}, "of_the_methods_but_Hartree–Fock": {"spread_in_%_of_r²SCAN's_distance": 3.5, "against_ZBL": "all stop the atoms closer together"}}, {"energy_eV": 30, "distance_Å": {"r²SCAN": 1.364, "LDA": 1.347, "PBE0": 1.366, "ωB97M-V": 1.369, "Hartree–Fock": 1.414, "MP2": 1.362, "CCSD(T)": 1.374, "ZBL": 1.623, "Kr–C": 1.458, "Molière": 1.498}, "formulas'_errors_in_%_of_r²SCAN's_distance": {"ZBL": 19.0, "Kr–C": 6.9, "Molière": 9.8}, "of_the_methods_but_Hartree–Fock": {"spread_in_%_of_r²SCAN's_distance": 1.9, "against_ZBL": "all stop the atoms closer together"}}, {"energy_eV": 100, "distance_Å": {"r²SCAN": 1.153, "LDA": 1.146, "PBE0": 1.153, "ωB97M-V": 1.154, "Hartree–Fock": 1.166, "ZBL": 1.282, "Kr–C": 1.187, "Molière": 1.24}, "formulas'_errors_in_%_of_r²SCAN's_distance": {"ZBL": 11.2, "Kr–C": 2.9, "Molière": 7.5}, "of_the_methods_but_Hartree–Fock": {"spread_in_%_of_r²SCAN's_distance": 0.7, "against_ZBL": "all stop the atoms closer together"}}, {"energy_eV": 300, "distance_Å": {"r²SCAN": 0.943, "LDA": 0.94, "PBE0": 0.942, "ωB97M-V": 0.943, "Hartree–Fock": 0.947, "ZBL": 1.01, "Kr–C": 0.951, "Molière": 1.012}, "formulas'_errors_in_%_of_r²SCAN's_distance": {"ZBL": 7.2, "Kr–C": 0.9, "Molière": 7.4}, "of_the_methods_but_Hartree–Fock": {"spread_in_%_of_r²SCAN's_distance": 0.3, "against_ZBL": "all stop the atoms closer together"}}, {"energy_eV": 1000, "distance_Å": {"r²SCAN": 0.717, "LDA": 0.716, "PBE0": 0.717, "ωB97M-V": 0.717, "Hartree–Fock": 0.718, "ZBL": 0.752, "Kr–C": 0.714, "Molière": 0.774}, "formulas'_errors_in_%_of_r²SCAN's_distance": {"ZBL": 4.9, "Kr–C": -0.5, "Molière": 7.9}, "of_the_methods_but_Hartree–Fock": {"spread_in_%_of_r²SCAN's_distance": 0.2, "against_ZBL": "all stop the atoms closer together"}}, {"energy_eV": 3000, "distance_Å": {"r²SCAN": 0.528, "LDA": 0.527, "PBE0": 0.528, "ωB97M-V": 0.528, "Hartree–Fock": 0.528, "ZBL": 0.551, "Kr–C": 0.526, "Molière": 0.572}, "formulas'_errors_in_%_of_r²SCAN's_distance": {"ZBL": 4.4, "Kr–C": -0.4, "Molière": 8.4}, "of_the_methods_but_Hartree–Fock": {"spread_in_%_of_r²SCAN's_distance": 0.1, "against_ZBL": "all stop the atoms closer together"}}]}, "momentum_transfer_cross_section": {"about": "The classical scattering integral of 1 − cos θ over the impact area, at that energy in the centre-of-mass frame, by our own quadrature. A calculated curve counts only where it's positive, so the pair's attraction is left out. The nuclear stopping is the energy that the moving atom loses to one at rest, integrated over the impact area, and so is that area times half its loss in a head-on collision. It's for the elements' mean masses, and leaves out electronic stopping.", "values": [{"energy_eV": 100, "area_Å²": {"r²SCAN": 4.69, "LDA": 4.63, "PBE0": 4.69, "ωB97M-V": 4.7, "ZBL": 5.93, "Kr–C": 5.0, "Molière": 5.4}, "formulas'_errors_in_%_of_r²SCAN's_area": {"ZBL": 26.5, "Kr–C": 6.7, "Molière": 15.1}, "nuclear_stopping": {"Tc on Re": {"energy_in_the_laboratory_eV": 153, "eV_Å²": {"r²SCAN": 323.0, "ZBL": 409.0}}, "Re on Tc": {"energy_in_the_laboratory_eV": 290, "eV_Å²": {"r²SCAN": 614.0, "ZBL": 777.0}}}}, {"energy_eV": 300, "area_Å²": {"r²SCAN": 3.22, "LDA": 3.21, "PBE0": 3.22, "ωB97M-V": 3.22, "ZBL": 3.75, "Kr–C": 3.3, "Molière": 3.68}, "formulas'_errors_in_%_of_r²SCAN's_area": {"ZBL": 16.4, "Kr–C": 2.3, "Molière": 14.3}, "nuclear_stopping": {"Tc on Re": {"energy_in_the_laboratory_eV": 458, "eV_Å²": {"r²SCAN": 666.0, "ZBL": 776.0}}, "Re on Tc": {"energy_in_the_laboratory_eV": 871, "eV_Å²": {"r²SCAN": 1270.0, "ZBL": 1480.0}}}}, {"energy_eV": 1000, "area_Å²": {"r²SCAN": 1.94, "LDA": 1.93, "PBE0": 1.94, "ωB97M-V": 1.94, "ZBL": 2.14, "Kr–C": 1.92, "Molière": 2.24}, "formulas'_errors_in_%_of_r²SCAN's_area": {"ZBL": 10.4, "Kr–C": -0.7, "Molière": 15.4}, "nuclear_stopping": {"Tc on Re": {"energy_in_the_laboratory_eV": 1526, "eV_Å²": {"r²SCAN": 1340.0, "ZBL": 1480.0}}, "Re on Tc": {"energy_in_the_laboratory_eV": 2902, "eV_Å²": {"r²SCAN": 2540.0, "ZBL": 2810.0}}}}, {"energy_eV": 3000, "area_Å²": {"r²SCAN": 1.09, "LDA": 1.09, "PBE0": 1.09, "ωB97M-V": 1.09, "ZBL": 1.19, "Kr–C": 1.08, "Molière": 1.28}, "formulas'_errors_in_%_of_r²SCAN's_area": {"ZBL": 9.0, "Kr–C": -1.0, "Molière": 17.4}, "nuclear_stopping": {"Tc on Re": {"energy_in_the_laboratory_eV": 4577, "eV_Å²": {"r²SCAN": 2260.0, "ZBL": 2460.0}}, "Re on Tc": {"energy_in_the_laboratory_eV": 8706, "eV_Å²": {"r²SCAN": 4300.0, "ZBL": 4690.0}}}}]}, "electronic_states": {"about": "In r²SCAN. The screening is the energy as a share of the bare nuclei's repulsion. The spin is the excess of electrons with one spin over those with the other, or 2S. Where S² is well over S(S + 1), the determinant mixes several spin states, and its spin needn't be the true ground state's. Other methods' spins are given where their lowest configuration's differs. A dipole is positive if the second atom's end is. The next configuration's energy is over the lowest's, and is given only where one that was run lies within 1 eV. It has to differ in its numbers of σ, π, δ or φ electrons, or of doubly filled orbitals.", "values": [{"distance_Å": 0.35, "screening": 0.0809, "electrons": "41 σ, 48 π, 24 δ, 5 φ", "spin": 2, "S²": 2.01, "highest_filled_level_eV": -3.81, "dipole_D": 2.49, "next_configuration_eV": 0.77, "starts_tried": 14}, {"distance_Å": 0.4, "screening": 0.0633, "electrons": "42 σ, 48 π, 24 δ, 4 φ", "spin": 0, "S²": 0.78, "highest_filled_level_eV": -3.21, "dipole_D": -0.99, "next_configuration_eV": 0.73, "starts_tried": 24}, {"distance_Å": 0.45, "screening": 0.0496, "electrons": "42 σ, 50 π, 22 δ, 4 φ", "spin": 4, "S²": 6.01, "highest_filled_level_eV": -3.35, "dipole_D": -2.97, "next_configuration_eV": 0.23, "starts_tried": 24}, {"distance_Å": 0.5, "screening": 0.0388, "electrons": "43 σ, 50 π, 21 δ, 4 φ", "spin": 4, "S²": 6.0, "highest_filled_level_eV": -3.47, "dipole_D": -0.15, "next_configuration_eV": 0.34, "starts_tried": 34}, {"distance_Å": 0.6, "screening": 0.0249, "electrons": "43 σ, 50 π, 21 δ, 4 φ", "spin": 4, "S²": 6.0, "highest_filled_level_eV": -2.41, "dipole_D": -3.18, "spin_in_other_methods": {"LDA": 2, "PBE0": 2, "ωB97M-V": 2}, "next_configuration_eV": 0.05, "starts_tried": 24}, {"distance_Å": 0.7, "screening": 0.0166, "electrons": "44 σ, 50 π, 20 δ, 4 φ", "spin": 4, "S²": 6.0, "highest_filled_level_eV": -4.05, "dipole_D": 0.62, "next_configuration_eV": 0.76, "starts_tried": 24}, {"distance_Å": 0.8, "screening": 0.011, "electrons": "44 σ, 50 π, 20 δ, 4 φ", "spin": 2, "S²": 2.53, "highest_filled_level_eV": -4.68, "dipole_D": -0.85, "spin_in_other_methods": {"Hartree–Fock": 4}, "next_configuration_eV": 0.23, "starts_tried": 22}, {"distance_Å": 0.9, "screening": 0.00728, "electrons": "44 σ, 50 π, 20 δ, 4 φ", "spin": 2, "S²": 2.22, "highest_filled_level_eV": -4.45, "dipole_D": -1.06, "next_configuration_eV": 0.53, "starts_tried": 17}, {"distance_Å": 1.0, "screening": 0.00478, "electrons": "44 σ, 50 π, 20 δ, 4 φ", "spin": 2, "S²": 2.16, "highest_filled_level_eV": -4.32, "dipole_D": -1.14, "next_configuration_eV": 0.48, "starts_tried": 17}, {"distance_Å": 1.1, "screening": 0.00313, "electrons": "44 σ, 50 π, 20 δ, 4 φ", "spin": 2, "S²": 2.14, "highest_filled_level_eV": -4.21, "dipole_D": -1.25, "spin_in_other_methods": {"Hartree–Fock": 4}, "next_configuration_eV": 0.13, "starts_tried": 21}, {"distance_Å": 1.2, "screening": 0.00201, "electrons": "45 σ, 48 π, 21 δ, 4 φ", "spin": 2, "S²": 2.01, "highest_filled_level_eV": -3.46, "dipole_D": -0.8, "next_configuration_eV": 0.08, "starts_tried": 33}, {"distance_Å": 1.3, "screening": 0.00124, "electrons": "45 σ, 48 π, 21 δ, 4 φ", "spin": 2, "S²": 2.01, "highest_filled_level_eV": -3.67, "dipole_D": -0.68, "next_configuration_eV": 0.47, "starts_tried": 36}, {"distance_Å": 1.4, "screening": 0.000719, "electrons": "45 σ, 48 π, 21 δ, 4 φ", "spin": 2, "S²": 2.01, "highest_filled_level_eV": -3.71, "dipole_D": -0.42, "next_configuration_eV": 0.58, "starts_tried": 31}, {"distance_Å": 1.5, "screening": 0.000373, "electrons": "45 σ, 48 π, 21 δ, 4 φ", "spin": 2, "S²": 2.02, "highest_filled_level_eV": -3.7, "dipole_D": -0.29, "next_configuration_eV": 0.36, "starts_tried": 32}, {"distance_Å": 1.6, "screening": 0.000149, "electrons": "45 σ, 48 π, 21 δ, 4 φ", "spin": 2, "S²": 2.02, "highest_filled_level_eV": -3.66, "dipole_D": -0.4, "spin_in_other_methods": {"Hartree–Fock": 0, "MP2": 0}, "next_configuration_eV": 0.21, "starts_tried": 36}, {"distance_Å": 1.8, "screening": -6.96e-05, "electrons": "44 σ, 48 π, 22 δ, 4 φ", "spin": 2, "S²": 2.02, "highest_filled_level_eV": -3.64, "dipole_D": -0.78, "spin_in_other_methods": {"Hartree–Fock": 0}, "next_configuration_eV": 0.06, "starts_tried": 36}, {"distance_Å": 2.0, "screening": -0.000129, "electrons": "45 σ, 48 π, 21 δ, 4 φ", "spin": 2, "S²": 2.79, "highest_filled_level_eV": -4.12, "dipole_D": -0.2, "spin_in_other_methods": {"ωB97M-V": 0, "Hartree–Fock": 0, "MP2": 0, "CCSD(T)": 0}, "next_configuration_eV": 0.18, "starts_tried": 34}]}, "convergence_with_the_basis": [{"distance_Å": 0.5, "r²SCAN_eV": {"double_zeta": 3630.5, "triple_zeta": 3606.9, "quadruple_zeta": 3599.5}, "triple_over_quadruple_in_%": 0.2}, {"distance_Å": 0.9, "r²SCAN_eV": {"double_zeta": 379.6, "triple_zeta": 375.6, "quadruple_zeta": 372.3}, "triple_over_quadruple_in_%": 0.9}, {"distance_Å": 1.4, "r²SCAN_eV": {"double_zeta": 24.67, "triple_zeta": 23.86, "quadruple_zeta": 23.5}, "triple_over_quadruple_in_%": 1.5}, {"distance_Å": 1.6, "r²SCAN_eV": {"double_zeta": 4.791, "triple_zeta": 4.338, "quadruple_zeta": 4.222}, "triple_over_quadruple_in_%": 2.8}], "against_VASP": {"about": "How close VASP's PAW files can come. These are other runs than those above: r²SCAN without spin and with Fermi smearing of 0.3 eV, for the pair and its atoms, so that both codes treat spin and occupations alike. The values are free energies. VASP had its PBE-made files, a cubic box of 11 Å and the stated cutoff. Its error is against PySCF with all electrons, and includes those of its frozen cores, its overlapping spheres, its cutoff and its box, and that of PySCF's basis. The box's reached 3.5% in tests with Cs, at 3 eV. VASP's error is given as a percentage only where the all-electron repulsion is over 3 eV. A null is a run that didn't converge or finish, as VASP's may not where its spheres overlap far.", "values": [{"distance_Å": 1.1, "all_electrons_eV": 126.0, "VASP_eV": {"Tc and Re at 400 eV": 18.55, "Tc_pv and Re_pv at 400 eV": 142.5, "Tc_sv_GW and Re_sv_GW at 900 eV": 136.3}, "error_in_%": {"Tc and Re at 400 eV": -85.3, "Tc_pv and Re_pv at 400 eV": 13.1, "Tc_sv_GW and Re_sv_GW at 900 eV": 8.2}}, {"distance_Å": 1.2, "all_electrons_eV": 71.67, "VASP_eV": {"Tc and Re at 400 eV": 5.861, "Tc_pv and Re_pv at 400 eV": 84.42, "Tc_sv_GW and Re_sv_GW at 900 eV": 77.82}, "error_in_%": {"Tc and Re at 400 eV": -91.8, "Tc_pv and Re_pv at 400 eV": 17.8, "Tc_sv_GW and Re_sv_GW at 900 eV": 8.6}}, {"distance_Å": 1.3, "all_electrons_eV": 38.37, "VASP_eV": {"Tc and Re at 400 eV": -0.959, "Tc_pv and Re_pv at 400 eV": 47.06, "Tc_sv_GW and Re_sv_GW at 900 eV": 41.47}, "error_in_%": {"Tc and Re at 400 eV": -102.5, "Tc_pv and Re_pv at 400 eV": 22.6, "Tc_sv_GW and Re_sv_GW at 900 eV": 8.1}}, {"distance_Å": 1.4, "all_electrons_eV": 17.98, "VASP_eV": {"Tc and Re at 400 eV": -4.623, "Tc_pv and Re_pv at 400 eV": 23.23, "Tc_sv_GW and Re_sv_GW at 900 eV": 19.35}, "error_in_%": {"Tc and Re at 400 eV": -125.7, "Tc_pv and Re_pv at 400 eV": 29.2, "Tc_sv_GW and Re_sv_GW at 900 eV": 7.6}}, {"distance_Å": 1.5, "all_electrons_eV": 5.665, "VASP_eV": {"Tc and Re at 400 eV": -7.082, "Tc_pv and Re_pv at 400 eV": 8.599, "Tc_sv_GW and Re_sv_GW at 900 eV": 6.243}, "error_in_%": {"Tc and Re at 400 eV": -225.0, "Tc_pv and Re_pv at 400 eV": 51.8, "Tc_sv_GW and Re_sv_GW at 900 eV": 10.2}}, {"distance_Å": 1.6, "all_electrons_eV": -1.568, "VASP_eV": {"Tc and Re at 400 eV": -8.618, "Tc_pv and Re_pv at 400 eV": 0.068, "Tc_sv_GW and Re_sv_GW at 900 eV": -1.304}}, {"distance_Å": 1.8, "all_electrons_eV": -7.706, "VASP_eV": {"Tc and Re at 400 eV": -9.744, "Tc_pv and Re_pv at 400 eV": -7.111, "Tc_sv_GW and Re_sv_GW at 900 eV": -7.625}}, {"distance_Å": 2.0, "all_electrons_eV": null, "VASP_eV": {"Tc and Re at 400 eV": -9.264, "Tc_pv and Re_pv at 400 eV": -8.489, "Tc_sv_GW and Re_sv_GW at 900 eV": -8.655}}, {"distance_Å": 2.2, "all_electrons_eV": -7.814, "VASP_eV": {"Tc and Re at 400 eV": -7.95, "Tc_pv and Re_pv at 400 eV": -7.758, "Tc_sv_GW and Re_sv_GW at 900 eV": -7.792}}, {"distance_Å": 2.4, "all_electrons_eV": -6.434, "VASP_eV": {"Tc and Re at 400 eV": -6.446, "Tc_pv and Re_pv at 400 eV": -6.408, "Tc_sv_GW and Re_sv_GW at 900 eV": -6.41}}]}, "notes_on_the_results": {"doubts": ["r²SCAN's lowest free Tc atom has a hybrid of s and dz², where Hartree–Fock's and CCSD(T)'s is d⁵s². So their curves end in unlike atoms, and r²SCAN's last few eV are less sure, as are the formulas' errors against them.", "At 1.2, 1.6 Å a coupled-cluster amplitude is over 0.25, so one determinant describes the pair poorly, and MP2 and CCSD(T) are less sure there.", "At 1.5, 1.6, 1.8, 2 Å MP2 is over 1.5 eV and over 10% from CCSD(T), so its second order isn't enough there."]}, "run_times": ["a free atom's levels in PySCF, in r²SCAN and then Hartree–Fock, to choose its frozen core, 2 runs (1 atoms): 6 to 19 s each on 16 vCPUs (AMD EPYC).", "all-electron runs of a free atom in PySCF: a search of its configurations in r²SCAN, and then LDA, PBE0, ωB97M-V, Hartree–Fock, MP2 and CCSD(T), 2 runs (1 atoms): 161 to 174 s each on 16 vCPUs (AMD EPYC, Intel Xeon).", "all-electron runs of the pair at each distance in PySCF: a search of its configurations in r²SCAN, and then LDA, PBE0, ωB97M-V, Hartree–Fock, MP2 and CCSD(T) (2 atoms): 18,423 s on 32 vCPUs (Intel Xeon).", "a search of the pair's configurations, in all-electron Hartree–Fock in PySCF (2 atoms): 14,360 s on 32 vCPUs (Intel Xeon).", "all-electron runs of a free atom in PySCF, from each high-spin filling of its s and d orbitals: r²SCAN, LDA, PBE0, ωB97M-V, Hartree–Fock, MP2 and CCSD(T), 2 runs (1 atoms): 150 to 414 s each on 16 vCPUs (AMD EPYC, Intel Xeon).", "all-electron runs of the pair in PySCF, in each method, from its free atoms' Hartree–Fock orbitals (2 atoms): 1,757 s on 16 vCPUs (AMD EPYC).", "all-electron r²SCAN single points without spin in PySCF, of the pair and its atoms (2 atoms): 450 s on 16 vCPUs (AMD EPYC)."]}